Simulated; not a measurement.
{"formula": "MgZn2In", "space_group": "P4/mmm", "property": "optical response and colour of a metal", "method": {"name": "r²SCAN", "program": "dft", "known_error": "In our tests on 21 metals, its reflectance near 633 nm missed the measured one by 4 percentage points in the median, but by 19 to 28 in copper, TiN and AuAl₂, and in an earlier test by 38 in VN."}, "notes": ["The spectrum is that of independent particles, without local fields or spin–orbit coupling. The free electrons' damping isn't calculated, but taken as 0.1 eV. The transitions between bands are smeared by 0.1 eV, and their lifetimes, which would smooth peaks and dips, are left out.", "A reflectance is a flat surface's at normal incidence, and the colour is that of its mirror reflection in daylight. They and ε are means over polarisations. The film is free-standing and has that mean ε, and the sunlight is AM1.5G. The sphere is far smaller than the wavelength, and a value for a range is a mean over photon energy.", "The lowest plasmon is taken as the first energy at which ε₁ rises through zero with an ε₂ under 2, or under 5 if that zero is sharp. The strongest peak of energy loss can lie far higher. Over 8 eV ε₁ often grazes zero, so the plasmon can be many eV wide, and another zero could have counted. Its energy hasn't been tested against measurement."], "values": {"unscreened_plasma_energy_of_free_electrons_eV": 9.9, "least_unscreened_plasma_energy_over_polarisations_eV": 9.65, "polarisation_of_plasmon_and_onset": "none, as they are those of the mean ε", "lowest_plasmon_eV": 11.7, "interband_onset_eV": null, "reflectance_percent": {"450 nm": 86, "550 nm": 89, "633 nm": 87, "650 nm": 86}, "permittivity_at_633_nm": {"ε1": -44, "ε2": 25}, "interband_ε2": {"0.5 eV": 33, "0.75 eV": 31, "1 eV": 40, "1.25 eV": 37, "1.5 eV": 29, "2 eV": 21, "3 eV": 6.1, "5 eV": 1.4}, "plasmonic_quality_−ε1/ε2_at_633_nm": 1.8, "colour_CIELAB": {"L*": 95, "a*": -1, "b*": 1, "C*": 2}, "sunlight_absorbed_by_an_opaque_piece_percent": 13, "daylight_through_a_10_nm_film_percent": 13, "width_of_hyperbolic_range_eV": 0.0, "absorption_of_a_small_sphere_in_water_um2_per_um3": {"400 to 700 nm": 4.7, "700 to 1350 nm": 1.6}, "mean_interband_ε2_from_800_to_2500_nm": 35}, "structure": {"cell": {"a": 4.229, "c": 4.104}, "sites": [["Mg", "1a", 0, 0, 0], ["Zn", "2e", 0, 0.5, 0.5], ["In", "1c", 0.5, 0.5, 0]], "relaxed_in": "r²SCAN", "starting_structure": "a calculated one from the Alexandria database"}, "ground_state": {"method": "r²SCAN", "program": "dft", "energy_above_hull_meV_per_atom": 115, "magnetic_order": "none"}, "notes_on_the_results": {"notes": ["The free electrons' plasma energy is 9.90 eV (9.6 across c and 10.4 along c). With the transitions between bands, the lowest plasmon lies at 11.70 eV, where the mean ε₁ rises through zero and ε₂, with the free electrons' part, is 0.36.", "Up to 8 eV, the mean ε₂ of the transitions between bands has a local peak of 40 at 1.0 eV. It is already over 1 at 0.3 eV, the lowest energy that is looked at, so no onset is given. A clear window, in which it stays under 1 just above the plasmon, is looked for only where the plasmon lies under 5 eV.", "At 633 nm, depending on the polarisation, it reflects 86% across c and 89% along c, a contrast of 2 points by the unrounded values.", "Between 0.5 and 5 eV, a small sphere of it in water absorbs with its most prominent peak at 1.64 eV, where its cross-section for each volume is 2.8 μm² per μm³ and ε is −27 + 43i for the polarisation that absorbs most. By 5 eV that cross-section has risen further, to 88. The sphere's plasmon needs ε₁ near −3.5 and a small ε₂.", "The remaining notes are on the crystal's structure and ground state.", "The crystal's relaxation began in space group Pmmm with 4 atoms in the primitive cell, and ended within 0.03 Å of the higher symmetry of space group P4/mmm."]}, "run_times": {"this_property": ["r²SCAN single point with independent-particle optics (4 atoms, 800 k-points, 200-point k-mesh for the optics, 49 bands, k·p interpolation between the k-points): 37 s on 4 vCPUs (Intel Xeon)."]}}